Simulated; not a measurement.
{"formula": "CdS", "space_group": "R3m", "property": "orbital make-up of the electronic states", "method": {"name": "r²SCAN+rVV10, with Löwdin's projections of the states", "program": "our DFT code", "known_error": "In our tests on 61 crystals, our DFT code and VASP agreed within 0.05 eV on a centre and 1 point on a share nine times in ten, but another choice of orbitals often changes a share by 10 to 60% of itself, and typically moves a centre by 0.1 eV, or by 0.3 for an early metal's d and 0.7 for a metal's p."}, "notes": ["Our DFT code projects the states on free atoms' orbitals, made orthogonal by Löwdin's method, and our own script averages over energy, so counts and shares are approximate.", "A shell's centre is the mean energy of the middle 80% of its filled states, over all its element's atoms, and its marks are the means around their 10% and 90% points. Its count includes its share of the bonds, so a formally empty shell has one too.", "In our tests against measurement (in arXiv:1505.05245 and arXiv:2007.11150), r²SCAN put the d states of Zn and Cd 1.6 to 3.2 eV too high.", "Energies are from the valence-band top, and states are counted down to −17 eV. A shell may have gaps between its marks, so its centre is a mean and needn't be a level. Weight in a distant band can pull a mark far out, and the centre too.", "The shares of the highest filled and the lowest empty state are means over any states that are degenerate with them. Those within 0.3 eV can differ, since a flatter band nearby can outweigh that state.", "The remaining notes are on the crystal's structure and ground state.", "The gap in r²SCAN+rVV10 is typically 20 to 30% too narrow, by our tests."], "caution": "Some of these results are doubtful; see the notes after them.", "values": {"filled_shells": {"Cd 4d": {"electrons_per_atom": 10.0, "centre_eV": -7.55, "lower_mark_eV": -7.8, "upper_mark_eV": -6.9}, "S 3p": {"electrons_per_atom": 5.2, "centre_eV": -2.02, "lower_mark_eV": -4.9, "upper_mark_eV": -0.7}}, "shares_within_0.3_eV_of_the_valence_band_top_percent": {"S 3p": 91, "Cd 4d": 8, "the rest": 2}, "shares_within_0.3_eV_of_the_conduction_band_bottom_percent": {"S 3p": 8, "the rest": 92}, "shares_of_the_highest_filled_state_percent": {"S 3p": 91, "Cd 4d": 8, "the rest": 1}, "shares_of_the_lowest_empty_state_percent": {"the rest": 100}}, "structure": {"cell": {"a": 4.14, "c": 40.48}, "sites": [["Cd", "3a", 0, 0, 0], ["Cd", "3a", 0, 0, 0.1667], ["Cd", "3a", 0, 0, 0.4167], ["Cd", "3a", 0, 0, 0.5833], ["S", "3a", 0, 0, 0.0626], ["S", "3a", 0, 0, 0.2293], ["S", "3a", 0, 0, 0.4794], ["S", "3a", 0, 0, 0.646]], "relaxed_in": "r²SCAN+rVV10", "starting_structure": "a calculated one from the Alexandria database"}, "ground_state": {"method": "r²SCAN+rVV10", "program": "our DFT code", "energy_above_hull_meV_per_atom": 0, "magnetic_order": "none"}, "notes_on_the_results": {"notes": ["The rest of the states lies in shells that aren't named, such as most elements' outer s, or in no orbital, as between the atoms. At the conduction-band bottom it is so large that the named shells are a poor description. Most metals' empty p shells aren't projected on, so their neighbours' counts and shares take in part of that weight."]}, "run_times": {"this_property": ["Our DFT code, r²SCAN+rVV10 single point with density of states (8 atoms, 7×7×7 k-mesh, 16×16×16 k-mesh for the density of states): 43 s on 16 vCPUs (AMD EPYC)."]}}